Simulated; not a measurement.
{"formula": "Y2Ag2GeSi", "space_group": "P-6m2", "property": "electric field gradients and quadrupole couplings", "method": {"name": "r²SCAN", "program": "dft", "known_error": "In our tests on 74 crystals, 83 quadrupole couplings of various elements lay typically 10% from the measured ones, and within 25% four times in five, though small ones can be far off."}, "notes": ["The gradients are for atoms at rest. Vzz is the tensor's principal value of largest size. A coupling is the size of eQVzz/h, for the isotope's tabulated quadrupole moment Q (Stone, IAEA, INDC(NDS)-0833, 2021). A site's number counts its element's sites in the structure's order."], "caution": "Some of these results are doubtful; see the notes after them.", "structure": {"cell": {"a": 4.396, "c": 7.533}, "sites": [["Y", "2g", 0, 0, 0.2487], ["Ag", "1c", "1/3", "2/3", 0], ["Ag", "1f", "2/3", "1/3", 0.5], ["Ge", "1d", "1/3", "2/3", 0.5], ["Si", "1e", "2/3", "1/3", 0]], "relaxed_in": "r²SCAN", "starting_structure": "a calculated one from the Open Quantum Materials Database"}, "values": {"sites": {"Y": {"Vzz_1e21_V_per_m2": -0.83, "asymmetry": 0.0}, "Ag1": {"Vzz_1e21_V_per_m2": 15.4, "asymmetry": 0.0}, "Ag2": {"Vzz_1e21_V_per_m2": 15.2, "asymmetry": 0.0}, "Ge": {"Vzz_1e21_V_per_m2": -1.32, "asymmetry": 0.0, "Vzz_axis": "along c", "isotope": "73Ge", "quadrupole_coupling_size_MHz": 6.27, "highest_NQR_line_MHz": 1.05}, "Si": {"Vzz_1e21_V_per_m2": -0.8, "asymmetry": 0.0}}}, "ground_state": {"method": "r²SCAN", "program": "dft", "energy_above_hull_meV_per_atom": 67, "magnetic_order": "none"}, "notes_on_the_results": {"notes": ["By Löwdin's projections, Ge's p orbital along the axis of Vzz holds 1.23 electrons, and the two across it 1.16 each on average. These counts move charge from anions to cations, so they compare only between sites with like neighbours, and to about 0.03 electron. In our tests an imbalance of under 0.2 electron followed the gradient poorly.", "At Y, Ag1, Ag2 and Si, a coarser mesh of k-points may change the gradient by up to a quarter, or by 0.04 × 10²¹ V/m² where it is small."]}, "run_times": {"this_property": ["r²SCAN single point with electric field gradients (6 atoms, 3,971 k-points): 7 s on 16 vCPUs (AMD EPYC).", "r²SCAN single point with electric field gradients (6 atoms, 2,025 k-points): 33 s on 4 vCPUs (Intel Xeon).", "r²SCAN single point (6 atoms, 847 k-points): 21 s on 4 vCPUs (Intel Xeon).", "Together these used 5.5 vCPU-minutes."]}}